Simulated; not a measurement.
{"formula": "PtCuGa2", "space_group": "P-1", "property": "relaxed structure and formation energy", "method": {"name": "r²SCAN", "program": "our DFT code", "known_error": "On alloys and other crystals with few anions or none in our tests, it missed measured formation enthalpies by 0.05 eV per atom and volumes by 1.5% on average. Its competing phases and elements may have used any of our builds. Put on one zero, their energies agreed within 0.13 meV per atom in nine of ten, but about one magnetic run in fifty ended in another state."}, "notes": ["A learned potential took the relaxation's first steps, and DFT finished it. No distortion of lower symmetry was looked for, except any that an order of spins or orbitals brings, so the crystal may be unstable against one.", "The values with spin–orbit coupling rest on a further run, with no atom moved. All the others leave it out. In our tests on six compounds, our DFT code and VASP differed by 0.01 eV per atom on average in the coupling's effect on the formation energy.", "The hull is built from a list of measured and predicted phases of these elements, in the same method. Most of those were relaxed by a learned potential and then loosely by DFT, which in a few left the potential's cell as it was.", "In our tests the cohesive energies of 22 transition metals missed by 0.4 eV per atom on average, and a compound carries its elements' errors in proportion.", "The states at the Fermi level are averaged over about 0.1 eV.", "A label such as Ga1 counts that element's sites, in the structure's order.", "The formation energy is relative to fcc Pt, fcc Cu and α-Ga.", "Our list of phases has no other structure of this formula, so none was compared."], "structure": {"cell": {"a": 4.544, "b": 4.744, "c": 6.507, "alpha": 72.76, "beta": 70.54, "gamma": 72.67}, "sites": [["Pt", "2i", 0.2249, 0.1475, 0.1743], ["Cu", "2i", 0.271, 0.1264, 0.6467], ["Ga", "2i", 0.2209, 0.6847, 0.5043], ["Ga", "2i", 0.2241, 0.7104, 0.0157]], "relaxed_in": "r²SCAN", "before_relaxation": {"source": "a calculated one from the Alexandria database", "space_group": "P-1", "cell": {"a": 4.567, "b": 4.867, "c": 6.456, "alpha": 72.43, "beta": 70.57, "gamma": 75.14}, "sites": [["Pt", "2i", 0.2334, 0.1405, 0.1685], ["Cu", "2i", 0.2773, 0.1259, 0.6446], ["Ga", "2i", 0.2115, 0.6795, 0.5127], ["Ga", "2i", 0.215, 0.6988, 0.0244]]}}, "values": {"formation_energy_eV_per_atom": -0.36, "energy_above_hull_meV_per_atom": 112, "cohesive_energy_eV_per_atom": 4.17, "band_gap_eV": 0.0, "states_at_fermi_level_per_eV_per_atom": 0.28, "unenhanced_sommerfeld_coefficient_mJ_per_K2_per_mol_of_atoms": 0.65, "density_g_per_cm3": 10.73, "volume_Å3_per_atom": 15.4, "magnetic_order": "none", "formation_energy_with_spin_orbit_eV_per_atom": -0.347, "band_gap_with_spin_orbit_eV": 0.0, "states_at_fermi_level_with_spin_orbit_per_eV_per_atom": 0.28, "dimensions_of_bonding": 3, "is_polar": false, "nearest_neighbours_Å": {"Cu–Ga": 2.5, "Pt–Ga": 2.51}, "neighbours": {"Pt": "6 Ga at 2.51 to 2.59 Å, 2 Cu at 2.69 and 2.72 Å and 1 Pt at 3.06 Å", "Cu": "6 Ga at 2.50 to 2.68 Å, 1 Cu at 2.58 Å and 2 Pt at 2.69 and 2.72 Å", "Ga1": "4 Cu at 2.50 to 2.62 Å, 2 Pt at 2.51 and 2.58 Å and 4 Ga (1 at 2.61, 2 at 3.06 and 1 at 3.14 Å)", "Ga2": "4 Pt at 2.55 to 2.59 Å, 2 Cu at 2.61 and 2.68 Å and 3 Ga (1 at 2.69, 1 at 2.89 and 1 at 3.14 Å)"}, "lowest_mixture_of_other_formulas": [{"formula": "PtGa2", "space_group": "Fm-3m", "share_of_atoms": 0.75, "formation_energy_eV_per_atom": -0.63, "structure_is_from": "the Materials Project"}, {"formula": "Cu", "share_of_atoms": 0.25}], "energy_above_that_mixture_meV_per_atom": 112}, "notes_on_the_results": {"notes": ["No lower state came from starting with parallel spins."]}, "run_times": {"relaxation_and_ground_state": ["The learned potential PET-MAD, first guess at the structure, which DFT may not use (8 atoms): 13 s on 4 vCPUs (AMD EPYC).", "Our DFT code, r²SCAN single point, 2 runs (8 atoms): 22 s (75 k-points, spin-polarised) and 23 s (280 k-points, light settings) on 4 vCPUs (Intel Xeon).", "Our DFT code, r²SCAN single point, 3 runs (8 atoms): from 8 s (280 k-points, spin-polarised, light settings) to 21 s (847 k-points) on 16 vCPUs (Intel Xeon), summing to 40 s.", "Our DFT code, r²SCAN relaxation, 3 runs (8 atoms): from 16 s (320 k-points, 7 steps) to 64 s (847 k-points, 6 steps) on 16 vCPUs (Intel Xeon), summing to 2.0 min.", "Our DFT code, r²SCAN single point with band energies (8 atoms, 396 k-points, bands at 898 k-points): 14 s on 16 vCPUs (AMD EPYC).", "Our DFT code, r²SCAN single point with density of states (8 atoms, 168 k-points, 1,344-point k-mesh for the density of states): 9 s on 16 vCPUs (Intel Xeon).", "Our DFT code, r²SCAN+SOC single point with density of states (8 atoms, 168 k-points, 1,344-point k-mesh for the density of states): 81 s on 16 vCPUs (Intel Xeon).", "Together these used 75 vCPU-minutes."]}}